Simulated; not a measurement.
{"formula": "Ti2Rh9Pd", "space_group": "P4/mmm", "property": "electric field gradients and quadrupole couplings", "method": {"name": "r²SCAN", "program": "our DFT code", "known_error": "In our tests on 74 crystals, 83 quadrupole couplings of various elements lay typically 10% from the measured ones, and within 25% four times in five, though small ones can be far off."}, "notes": ["The gradients are for atoms at rest. Vzz is the tensor's principal value of largest size. A coupling is the size of eQVzz/h, for the isotope's tabulated quadrupole moment Q (Stone, IAEA, INDC(NDS)-0833, 2021). A site's number counts its element's sites in the structure's order.", "The gradient at Pd is what is left of large parts that cancel. In our repeats of gradients over 0.3 × 10²¹ V/m² that passed our other checks, our DFT code's and VASP's sizes differed by over a quarter at 3 of 36 sites of Pd and 12 of 55 of Pt."], "caution": "Some of these results are doubtful; see the notes after them.", "values": {"sites": {"Ti": {"Vzz_1e21_V_per_m2": -0.61, "asymmetry": 0.0, "Vzz_axis": "along c", "isotope": "49Ti", "quadrupole_coupling_size_MHz": 3.64, "highest_NQR_line_MHz": 0.78}, "Rh1": {"Vzz_1e21_V_per_m2": null}, "Rh2": {"Vzz_1e21_V_per_m2": -4.25, "asymmetry": 0.4}, "Rh3": {"Vzz_1e21_V_per_m2": -4.78, "asymmetry": 0.0}, "Rh4": {"Vzz_1e21_V_per_m2": -1.14, "asymmetry": 0.57}, "Pd": {"Vzz_1e21_V_per_m2": -2.52, "asymmetry": 0.0, "isotope": "105Pd", "quadrupole_coupling_size_MHz": 40.3, "highest_NQR_line_MHz": 12.1}}}, "structure": {"cell": {"a": 3.818, "c": 11.504}, "sites": [["Ti", "2g", 0, 0, 0.3339], ["Rh", "1c", 0.5, 0.5, 0], ["Rh", "2e", 0, 0.5, 0.5], ["Rh", "2h", 0.5, 0.5, 0.3343], ["Rh", "4i", 0, 0.5, 0.1698], ["Pd", "1a", 0, 0, 0]], "relaxed_in": "r²SCAN", "starting_structure": "a calculated one from the Alexandria database"}, "ground_state": {"method": "r²SCAN", "program": "our DFT code", "energy_above_hull_meV_per_atom": 31, "magnetic_order": "none"}, "notes_on_the_results": {"notes": ["In 10²¹ V/m², Vzz comes out as +0.79 (asymmetry 0.00) at Rh1. That isn't given as a value, since it changes much with the k-points.", "At Rh2, Rh3, Rh4 and Pd, a coarser mesh of k-points may change the gradient by up to a quarter, or by 0.04 × 10²¹ V/m² where it is small."]}, "run_times": {"this_property": ["Our DFT code, r²SCAN single point with electric field gradients (12 atoms, 1,152 k-points): 21 s on 16 vCPUs (Intel Xeon).", "Our DFT code, r²SCAN single point with electric field gradients (12 atoms, 486 k-points): 30 s on 4 vCPUs (Intel Xeon).", "Together these used 7.6 vCPU-minutes."]}}